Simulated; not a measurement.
{"formula": "Ca4Ti3O10", "space_group": "Pbca", "property": "lattice thermal conductivity", "of": {"temperature_K": 300}, "method": {"name": "the phonons' Boltzmann equation with three-phonon, four-phonon and isotope scattering, and wave-like tunnelling between branches, on forces from r²SCAN", "program": "The DFT code, phono3py 4.13 and FourPhonon 1.3, with our own scripts for the force constants", "known_error": "In our test of r²SCAN near 300 K on 7 crystals with such strongly damped phonons, it was typically a factor of 1.4 from the measured value, and mostly too low."}, "notes": ["The crystal is taken as perfectly ordered, and any mixing of its elements on one kind of site, as in a solid solution, would usually lower the conductivity, and greatly if their masses differ widely.", "The conductivity is a mean over directions, for the perfect lattice as it is at 0 K, whether or not that survives to this temperature.", "The force constants were fitted to the forces in 36 randomly displaced supercells, with Born charges found by perturbation theory with r²SCAN.", "The strongest bonds set the cubic forces' share, which says little of a loosely held atom.", "The carriers' medians are weighted by the heat that each mode carries, and that of the free path needn't be the product of the other two. These medians follow whichever modes still carry the heat, so more scattering can raise them.", "Branches are counted from the lowest at each wavevector.", "The phonons' mesh has 75 wavevectors, and a listed mode's share of the heat is that of all its equivalent wavevectors together. The modes nearest Γ also stand for the longer waves that the mesh misses, so their shares, and those of the lowest frequencies, depend on the mesh.", "Tunnelling between branches is in the conductivity, and is left out of the shares of the heat and of the medians.", "The grains' walls are taken to scatter every phonon. The values by axis within one grain have the bulk crystal's tunnelling.", "An element's sites are numbered in the order in which the structure lists them.", "Wavevectors q are in the reciprocal axes of the conventional cell.", "The remaining notes are on the crystal's structure and ground state.", "The gap in r²SCAN is typically 20 to 30% too narrow, by our tests."], "caution": "Some of these results are doubtful; see the notes after them.", "structure": {"cell": {"a": 5.392, "b": 5.453, "c": 27.007}, "sites": [["Ca", "8c", 0.0056, 0.0391, 0.4304], ["Ca", "8c", 0.0073, 0.5408, 0.7949], ["Ti", "4a", 0, 0, 0], ["Ti", "8c", 0.0005, 0.0082, 0.8578], ["O", "8c", 0.0644, 0.5193, 0.2877], ["O", "8c", 0.0736, 0.5175, 0.5704], ["O", "8c", 0.2104, 0.7125, 0.1512], ["O", "8c", 0.2107, 0.7081, 0.8692], ["O", "8c", 0.2093, 0.7095, 0.9891]], "relaxed_in": "r²SCAN", "starting_structure": "a calculated one from the Materials Project"}, "values": {"conductivity_W_per_m_K": 2.6, "conductivity_by_axis_W_per_m_K": {"a": 2.6, "b": 2.8, "c": 2.3}, "isotopically_pure_conductivity_W_per_m_K": 2.6, "conductivity_in_100_nm_grains_W_per_m_K": 2.4, "conductivity_by_axis_within_one_100_nm_grain_W_per_m_K": {"a": 2.6, "b": 2.6, "c": 2.1}, "frequency_below_which_heat_is_carried_in_100_nm_grains_cm-1": {"50%": 103, "90%": 372}, "percent_of_heat_by_the_lowest_three_branches_in_100_nm_grains": 32, "lattice_thermal_diffusivity_mm2_per_s": 0.92, "isochoric_heat_capacity_MJ_per_m3_K": 2.79, "heat_carriers": {"median_free_path_nm": 3.0, "median_speed_km_per_s": 3.1, "median_lifetime_ps": 1.2, "percent_of_heat_capacity_that_carries_half_the_heat": 1.3}, "frequency_below_which_heat_is_carried_cm-1": {"50%": 100, "90%": 358}, "percent_of_heat_by_frequency_cm-1": {"0 to 50": 16, "50 to 100": 34, "100 to 150": 14, "150 to 200": 7, "200 to 250": 8, "250 to 300": 6, "300 to 350": 5, "350 to 400": 3, "400 to 450": 4, "over 450": 3}, "percent_of_heat_by_branch": {"1": 13, "2": 15, "3": 8, "4": 5, "5": 3, "6": 1, "7 to 204": 54}, "modes_that_carry_the_most_heat": [{"branch": 2, "at": "q = (0, 0, 1/3)", "equivalent_wavevectors": 2, "frequency_cm-1": 20, "speed_km_per_s": 4.8, "lifetime_ps": 53, "percent_of_heat": 6.3}, {"branch": 1, "at": "q = (0, 1/5, 0)", "equivalent_wavevectors": 2, "frequency_cm-1": 57, "speed_km_per_s": 4.1, "lifetime_ps": 9.1, "percent_of_heat": 4.9}, {"branch": 1, "at": "q = (0, 0, 1/3)", "equivalent_wavevectors": 2, "frequency_cm-1": 20, "speed_km_per_s": 4.8, "lifetime_ps": 34, "percent_of_heat": 4.0}, {"branch": 9, "at": "q = (1/5, 0, 1/3)", "equivalent_wavevectors": 4, "frequency_cm-1": 101, "speed_km_per_s": 5.4, "lifetime_ps": 2.2, "percent_of_heat": 3.6}, {"branch": 2, "at": "q = (1/5, 0, 0)", "equivalent_wavevectors": 2, "frequency_cm-1": 56, "speed_km_per_s": 4.3, "lifetime_ps": 5.5, "percent_of_heat": 3.3}, {"branch": 3, "at": "q = (0, 0, 1/3)", "equivalent_wavevectors": 2, "frequency_cm-1": 35, "speed_km_per_s": 8.4, "lifetime_ps": 8.9, "percent_of_heat": 3.2}, {"branch": 2, "at": "q = (1/5, 0, 1/3)", "equivalent_wavevectors": 4, "frequency_cm-1": 52, "speed_km_per_s": 3.8, "lifetime_ps": 3.7, "percent_of_heat": 3.0}, {"branch": 4, "at": "q = (1/5, 1/5, 1/3)", "equivalent_wavevectors": 8, "frequency_cm-1": 76, "speed_km_per_s": 3.4, "lifetime_ps": 2.3, "percent_of_heat": 2.0}], "heat_capacity_weighted_anharmonic_linewidth_percent_of_frequency": 4.7, "cubic_forces_at_classical_thermal_displacements_percent_of_harmonic": 14, "four_phonon_percent_of_heat_carrying_phonons_scattering": 15, "tunnelling_percent_of_conductivity": 53}, "ground_state": {"method": "r²SCAN", "program": "dft", "energy_above_hull_meV_per_atom": 7, "magnetic_order": "none"}, "notes_on_the_results": {"notes": ["The conductivity would be 11% higher without four-phonon scattering, and 1% lower in the relaxation-time approximation.", "Our own correction for the longest sound waves, which phono3py's mesh samples poorly, has taken 3% off the conductivity.", "Tunnelling isn't calculated again for the mean values without four-phonon scattering, with one isotope of each element and in grains, but is held at 1.4 W/(m K).", "By the fitted force constants, the lowest optical mode at Γ is 47 cm⁻¹, moving the atoms mostly along b, with 59% of its kinetic energy on Ti (49% on Ti1 and 10% on Ti2) and 32% on Ca (29% on Ca1); and the lowest mode of the waves that double the cell, at q = (0, 0, 1/2), is 30 cm⁻¹, moving the atoms mostly along b, with 37% of its kinetic energy on Ti (20% on Ti2 and 17% on Ti1), 35% on Ca (20% on Ca1 and 15% on Ca2) and 28% on O. Under 40 cm⁻¹ the fit can be off by tens of cm⁻¹, and can hide a weak instability.", "At 300 K its phonons are strongly damped. Heat then also shifts their frequencies, which is left out, and can change the value by a third or more.", "A separate calculation of its harmonic spectrum, by frozen waves, found no imaginary mode at its own wavevectors."]}, "run_times": {"this_property": ["Drawing of randomly displaced supercells: 8 s on 4 vCPUs (AMD EPYC).", "r²SCAN single point, 40 runs: from 29 s (204 atoms, 2 k-points) to 5.0 min (340 atoms, 3 k-points) on 16 vCPUs (AMD EPYC), summing to 63 min.", "r²SCAN DFPT permittivity and Born charges with their ground state (68 atoms, 25 k-points, further k-points of its own for the field's response): 2.8 min on 16 vCPUs (AMD EPYC).", "phono3py and FourPhonon, phonon Boltzmann transport with three-phonon scattering and randomly sampled four-phonon processes, after a fit of force constants to given forces (68 atoms, 75 three-phonon q-points): 28 min on 16 vCPUs (Intel Xeon).", "Together these used 25 vCPU-hours."]}}